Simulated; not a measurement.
{"formula": "C18H12Br2N2Pd", "space_group": "P-1", "property": "Bader charges", "method": {"name": "r²SCAN+rVV10, with Bader's analysis of the density", "program": "our DFT code", "known_error": "In our tests on over 100 crystals, our DFT code's and VASP's mean charges of an element differed by 0.01 e in the median, and by about 0.3 e at most, in perchlorates, where our DFT code's match a calculation with all the electrons."}, "notes": ["Sites are numbered by element in the order of the structure's list, and are given only where an element's atoms differ by 0.05 e or more.", "A Bader charge is not an oxidation state: in a salt it's usually smaller, and in an alloy it also counts how the atoms share the space.", "Our own script averages the atoms' charges, and gives any maximum of the density on a bond between two like atoms of a non-metal or metalloid to those atoms."], "caution": "The crystal's structure or ground state is in some doubt; see the notes after the results.", "structure": {"cell": {"a": 8.892, "b": 8.805, "c": 11.08, "alpha": 73.95, "beta": 70.02, "gamma": 88.13}, "sites": [["N", "2i", 0.0528, 0.2343, 0.2791], ["N", "2i", 0.093, 0.711, 0.489], ["H", "2i", 0.0242, 0.6136, 0.9279], ["H", "2i", 0.0449, 0.1354, 0.8163], ["H", "2i", 0.1367, 0.4114, 0.8349], ["H", "2i", 0.1929, 0.0775, 0.6038], ["H", "2i", 0.1626, 0.7111, 0.0607], ["H", "2i", 0.313, 0.0499, 0.4243], ["H", "2i", 0.3118, 0.4989, 0.4665], ["H", "2i", 0.3721, 0.5217, 0.0602], ["H", "2i", 0.386, 0.2708, 0.7769], ["H", "2i", 0.4423, 0.4108, 0.2662], ["H", "2i", 0.4511, 0.0269, 0.199], ["H", "2i", 0.4848, 0.1217, 0.9561], ["Pd", "2i", 0.1855, 0.7354, 0.6299], ["C", "2i", 0.0098, 0.1833, 0.7293], ["C", "2i", 0.0357, 0.2028, 0.5033], ["C", "2i", 0.0907, 0.149, 0.6116], ["C", "2i", 0.0852, 0.3269, 0.0456], ["C", "2i", 0.1183, 0.1744, 0.3736], ["C", "2i", 0.1165, 0.7149, 0.2639], ["C", "2i", 0.1368, 0.2388, 0.1494], ["C", "2i", 0.1632, 0.6583, 0.379], ["C", "2i", 0.1746, 0.3386, 0.9145], ["C", "2i", 0.1958, 0.665, 0.1489], ["C", "2i", 0.2623, 0.098, 0.3468], ["C", "2i", 0.2801, 0.5462, 0.378], ["C", "2i", 0.284, 0.1633, 0.1161], ["C", "2i", 0.3124, 0.5592, 0.1493], ["C", "2i", 0.3171, 0.26, 0.881], ["C", "2i", 0.341, 0.0872, 0.22], ["C", "2i", 0.3525, 0.4973, 0.2652], ["C", "2i", 0.3706, 0.1748, 0.9805], ["Br", "2i", 0.2809, 0.8154, 0.7857], ["Br", "2i", 0.4663, 0.7526, 0.4888]], "relaxed_in": "r²SCAN+rVV10", "starting_structure": "a measured one from the Crystallography Open Database"}, "values": {"mean_charges_e": {"N": -1.25, "H": 0.09, "Pd": 0.63, "C": 0.1, "Br": -0.46}, "charges_of_unlike_sites_e": {"H1": 0.09, "H2": 0.09, "H3": 0.06, "H4": 0.11, "H5": 0.09, "H6": 0.12, "H7": 0.1, "H8": 0.06, "H9": 0.1, "H10": 0.1, "H11": 0.1, "H12": 0.05, "C1": -0.02, "C2": 0.53, "C3": -0.01, "C4": -0.01, "C5": 0.53, "C6": -0.01, "C7": 0.48, "C8": 0.47, "C9": -0.04, "C10": -0.04, "C11": 0.0, "C12": -0.01, "C13": -0.01, "C14": -0.03, "C15": -0.03, "C16": -0.02, "C17": -0.03, "C18": -0.03}, "mean_basin_volumes_Å3": {"N": 12.1, "H": 6.2, "Pd": 20.4, "C": 10.5, "Br": 37.8}}, "ground_state": {"method": "r²SCAN+rVV10", "program": "our DFT code", "energy_above_hull_meV_per_atom": 223, "magnetic_order": "none"}, "notes_on_the_results": {"notes": ["The remaining notes are on the crystal's structure and ground state.", "In our tests on crystals of molecules, so narrow a gap in r²SCAN+rVV10 was typically 25 to 40% narrower than HSE06's."]}, "run_times": {"this_property": ["Our DFT code, r²SCAN+rVV10 single point with Bader charges (70 atoms, 72 k-points): 57 s on 16 vCPUs (Intel Xeon)."]}}